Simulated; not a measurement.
{"title": "On HfF₄(100), one Hf atom takes 3 OH in exchange for the surface's halide", "sort": "ligand exchange", "process": "A model of a step in thermal atomic layer etching. Materials and reagents are varied systematically, so this pair needn't be a known or workable etch.", "surface": "HfF₄(100). The reacting atom is one of the top Hf atoms, chosen for its low coordination. It starts with 6 F as neighbours, of which 1 F is terminal.", "notation": "Each energy is that of its equation's right side less the left, so it's negative where energy is released. What isn't in square brackets is a gas.", "series": [{"series": "On fluorides and fluorinated surfaces, a metal atom takes 3 OH in exchange for the surface's halide", "what_changes": "the surface", "here": "HfF₄(100)"}, {"series": "On HfF₄(100), one Hf atom takes 3 of an anionic ligand in exchange for the surface's halide", "what_changes": "the ligand", "here": "OH"}, {"series": "On HfF₄(100), one Hf atom takes one OH after another", "what_changes": "their number", "here": 3}], "method": {"slab": "The slab was cut from the crystal, at r²SCAN+rVV10's lattice, as a stoichiometric and nonpolar one whose ending the learned potential PET-MAD chose. Both its sides were relaxed in r²SCAN+rVV10 before its lowest atoms were held. For this record DFT relaxed all but the 54 held atoms of the slab's 160 (Hf₃₂F₁₂₈), in a periodic cell of 12.51 by 12.51 Å at 104° (1.52 nm²) that is 32.5 Å high.", "dft": "Plane-wave PAW DFT in our DFT code, with a cutoff of 570 eV (around which the plane waves fade out), the Γ point alone, Gaussian smearing of 0.02 eV and a dipole correction. Each gas is one molecule in a box, at the same cutoff. Structures were converged on r²SCAN+rVV10's own forces, to 0.03 eV/Å unless a doubt says otherwise, by our optimiser, in which a learned potential only chooses the next point. Each energy is then a single point with a search for lower electronic states, magnetic ones included. The values in HSE06-D3(BJ), rev-vdW-DF2, RPBE and ωB97M-V are such single points on r²SCAN+rVV10's structures, and not those methods' own minima or saddles. RPBE has no dispersion term, so can put a state that dispersion binds, as it does a large adsorbed molecule, far too high.", "search": "Each changed surface was searched with the potential PET-MAD-S 1.6, learned from r²SCAN without spin, with D3(BJ) added, in 432 to 480 relaxations from random starts, short hot dynamics, ligands placed anew and hops of anions. Only forms in which every ligand is whole and bonded to the reacting atom, and no other metal atom has moved by over 1.6 Å, were counted. Those counts include a deeper search, from new starts and with more moves of anions, for the surface with 2 OH on its Hf atom and 2 F fewer, the surface with 3 OH on its Hf atom and 3 F fewer and the surface without its Hf atom and 4 F. The vacancy was also searched without the limit on moves, which gained 0.1 eV at most. Molecules' shapes and spins were searched with the learned potential OrbMol-v2. DFT relaxed the lowest one or few of each, and its own lowest is given. A lower form may exist.", "crystal": "The bulk crystal is HfF₄ in the space group C2/c, relaxed in r²SCAN+rVV10, with a 3×3×4 mesh of k-points."}, "known_errors": ["This sort missed our check against the temperatures at which chlorosilanes and TiCl₄ begin to etch fluoride powders, which tests only an order. Over 17 cases, the energy of an atom's whole removal from one flat face in r²SCAN+rVV10 put 28 of 38 like pairs (74%) in the measured order, where the mark was 75% and chance gives 50%. Those cases rest on seven slabs, and no other ligand or sort of surface was tested.", "A search with twice the effort and another seed led DFT to a form of one of the changed surfaces over 0.1 eV lower in 11 of 46 repeated cases (by up to 1.33 eV). Those repeats were made without any deeper search. On halides, slabs with 1.5 to 2.1 times the atoms changed 12 cases' energies by 0.076 eV on average (2.1% of their mean size), and by at most 0.22. VASP, on the same structures and where it found the same total moments, changed 26 cases' energies by 0.035 eV on average (1.3% of their mean size), and by at most 0.18. A finer k-mesh changed 24 cases' energies by 0.007 eV on average (0.2% of their mean size), and by at most 0.08.", "With two or more ligands on the atom, one search alone can miss a far lower form. ", "Molecules and crystals passed our check of the changes between like cases, against measured or tabulated enthalpies, which include the vibrations that these energies lack. r²SCAN+rVV10's mean errors, with their shares of the enthalpies' mean size, were 0.17 eV (5%) for 19 sublimations of halides, 0.10 eV (9%) for 13 gaseous dimers and adducts, 0.31 eV (33%) for 9 gas reactions that each exchange two to four F for Cl (half of it from InF₃ alone) and 0.33 eV (35%) for 4 reactions that form gaseous acetylacetonates. In the first two groups its values mostly lie above the enthalpies. On r²SCAN+rVV10's structures the four shares were 4, 8, 50 and 52% in HSE06-D3(BJ); 11, 10, 39 and 46% in rev-vdW-DF2; 43, 42, 41 and 53% in RPBE; 4, 5, 35 and 24% in ωB97M-V.", "Energies are electronic ones, extrapolated to no smearing, with no zero-point, thermal or entropy terms and no spin–orbit coupling. They hold for this slab and coverage, and the slab's size wasn't varied for this case.", "These are differences between minima. No barrier was calculated, nor any decomposition of the ligands, and each gas is the one written molecule, though some would condense or form larger ones."], "values": [{"quantity": "energy to take up the last ligand from its acid", "definition": "[the surface with 2 OH on its Hf atom and 2 F fewer] + H₂O → [the surface with 3 OH on its Hf atom and 3 F fewer] + HF", "eV": {"r²SCAN+rVV10": 0.34, "HSE06-D3(BJ)": 0.31, "rev-vdW-DF2": 0.31, "RPBE": 0.42, "ωB97M-V": 0.29}, "agreement": "The 4 methods with dispersion agree on the sign, and span 0.05 eV, or 15% of r²SCAN+rVV10's value. RPBE, without dispersion, has the same sign as r²SCAN+rVV10."}, {"quantity": "energy for the atom to leave with its ligands", "definition": "[the surface with 3 OH on its Hf atom and 3 F fewer] → [the surface without its Hf atom and 4 F] + HfF(OH)₃", "eV": {"r²SCAN+rVV10": 4.44, "HSE06-D3(BJ)": 4.03, "rev-vdW-DF2": 3.5, "RPBE": 1.46, "ωB97M-V": 4.48}, "agreement": "The 4 methods with dispersion agree on the sign, and span 0.98 eV, or 22% of r²SCAN+rVV10's value. RPBE, without dispersion, has the same sign as r²SCAN+rVV10."}, {"quantity": "energy for the atom to leave as its plain halide", "definition": "[the starting surface] → [the surface without its Hf atom and 4 F] + HfF₄", "eV": {"r²SCAN+rVV10": 3.65, "HSE06-D3(BJ)": 3.23, "rev-vdW-DF2": 2.69, "RPBE": 0.81, "ωB97M-V": 3.69}, "agreement": "The 4 methods with dispersion agree on the sign, and span 1.00 eV, or 27% of r²SCAN+rVV10's value. RPBE, without dispersion, has the same sign as r²SCAN+rVV10."}, {"quantity": "energy of the whole removal from this site", "definition": "[the starting surface] + 3 H₂O → [the surface without its Hf atom and 4 F] + HfF(OH)₃ + 3 HF", "eV": {"r²SCAN+rVV10": 5.26, "HSE06-D3(BJ)": 4.74, "rev-vdW-DF2": 4.26, "RPBE": 2.52, "ωB97M-V": 5.19}, "agreement": "The 4 methods with dispersion agree on the sign, and span 1.00 eV, or 19% of r²SCAN+rVV10's value. RPBE, without dispersion, has the same sign as r²SCAN+rVV10."}, {"quantity": "energy of the whole removal from the bulk crystal", "definition": "[one Hf atom's share of the bulk crystal] + 3 H₂O → HfF(OH)₃ + 3 HF", "eV": {"r²SCAN+rVV10": 4.34, "HSE06-D3(BJ)": 3.89, "rev-vdW-DF2": 3.54, "RPBE": 2.2, "ωB97M-V": 4.28}, "agreement": "The 4 methods with dispersion agree on the sign, and span 0.80 eV, or 18% of r²SCAN+rVV10's value. RPBE, without dispersion, has the same sign as r²SCAN+rVV10."}], "states": {"about": "All of these are r²SCAN+rVV10's, unless a key names another method. An atom's number is its place in the cell, and a bonded neighbour is any atom within about 1.3 times the sum of the covalent radii. A slab's gap and edges are those of the whole thin slab at its k-points, surface states and underside included, so they aren't the material's own. Where a molecule has no bound empty level, its LUMO is a state of its box. The dipole is the whole cell's, and is positive where its positive end is on top. Numbers differ from state to state. Positions are those of the reacting atom, its ligands and their bonded neighbours, or of the atoms around a vacancy, with the vacuum along +z.", "each": [{"state": "the starting surface", "formula": "Hf₃₂F₁₂₈", "bonded_neighbours_Å": {"Hf30": "F148 1.87, F128 2.01, F134 2.02, F117 2.02, F139 2.04, F109 2.11"}, "bonds_that_tie_it_to_the_surface_Å": {"Hf30": [2.01, 2.02, 2.02, 2.04, 2.11]}, "bader_charges_e": {"Hf30": 2.91}, "gap_eV": {"r²SCAN+rVV10": 6.05, "HSE06-D3(BJ)": 7.61}, "band_edges_from_the_vacuum_eV": {"r²SCAN+rVV10": {"highest_filled": -10.83, "lowest_empty": -4.78}, "HSE06-D3(BJ)": {"highest_filled": -11.99, "lowest_empty": -4.38}}, "dipole_e_Å": 0.0, "positions_Å": "Hf30 4.20 6.51 17.83; F109 5.38 6.00 16.17; F117 4.10 4.52 18.15; F128 5.95 7.34 18.35; F134 3.69 8.34 17.14; F139 2.76 6.08 16.46; F148 3.32 6.80 19.46"}, {"state": "the surface with 2 OH on its Hf atom and 2 F fewer", "formula": "Hf₃₂H₂O₂F₁₂₆", "other_starts_relaxed_by_dft_lie_higher_by_eV": [0.03, 0.11, 0.19], "bonded_neighbours_Å": {"Hf30": "O161 1.87, O159 2.08, F134 2.04, F128 2.04, F139 2.07, F109 2.12"}, "bonds_that_tie_it_to_the_surface_Å": {"Hf30": [2.04, 2.04, 2.07, 2.12]}, "ligands'_bonds_to_metal_atoms_Å": ["OH: O159–Hf21 2.24, O159–Hf30 2.08", "OH: O161–Hf30 1.87"], "rise_from_its_starting_place_Å": 0.02, "bader_charges_e": {"Hf30": 2.85, "O159": -1.27, "O161": -1.23, "sum over the ligands": -1.24}, "gap_eV": {"r²SCAN+rVV10": 5.42, "HSE06-D3(BJ)": 6.79}, "dipole_e_Å": 0.5}, {"state": "the surface with 3 OH on its Hf atom and 3 F fewer", "formula": "Hf₃₂H₃O₃F₁₂₅", "other_starts_relaxed_by_dft_lie_higher_by_eV": [0.08, 0.13, 0.18], "bonded_neighbours_Å": {"Hf30": "O158 1.88, O160 2.08, O162 2.09, F138 2.07, F133 2.08, F109 2.13"}, "bonds_that_tie_it_to_the_surface_Å": {"Hf30": [2.07, 2.08, 2.13]}, "ligands'_bonds_to_metal_atoms_Å": ["OH: O158–Hf30 1.88", "OH: O160–Hf21 2.24, O160–Hf30 2.08", "OH: O162–Hf24 2.20, O162–Hf30 2.09"], "rise_from_its_starting_place_Å": 0.06, "bader_charges_e": {"Hf30": 2.83, "O158": -1.23, "O160": -1.27, "O162": -1.29, "sum over the ligands": -1.91}, "gap_eV": {"r²SCAN+rVV10": 5.04, "HSE06-D3(BJ)": 6.41}, "band_edges_from_the_vacuum_eV": {"r²SCAN+rVV10": {"highest_filled": -9.22, "lowest_empty": -4.18}, "HSE06-D3(BJ)": {"highest_filled": -10.17, "lowest_empty": -3.76}}, "dipole_e_Å": 0.51, "positions_Å": "Hf21 7.59 8.74 17.87; Hf24 2.94 2.72 17.87; Hf30 4.20 6.48 17.89; F109 5.40 6.05 16.18; F133 3.73 8.32 17.03; F138 2.76 5.98 16.49; O158 3.23 6.99 19.42; H159 2.72 7.58 19.97; O160 6.02 7.28 18.52; H161 5.96 7.49 19.46; O162 4.24 4.43 18.31; H163 5.06 4.04 18.64"}, {"state": "H₂O", "formula": "H₂O", "bonded_neighbours_Å": {"H1": "O2 0.96"}, "bader_charges_e": {"H1": 0.57, "O2": -1.14}}, {"state": "HF", "formula": "HF", "bonded_neighbours_Å": {"H1": "F2 0.92"}, "bader_charges_e": {"H1": 0.72, "F2": -0.72}}, {"state": "the surface without its Hf atom and 4 F", "formula": "Hf₃₁F₁₂₄", "other_starts_relaxed_by_dft_lie_higher_by_eV": [0.05, 0.13, 0.31], "bonded_neighbours_Å": {"F136": "Hf30 1.91", "F115": "Hf24 1.88", "Hf21": "F126 1.88, F138 1.89, F108 2.01, F109 2.11, F125 2.13, F112 2.14", "Hf24": "F115 1.88, F140 1.89, F141 2.03, F116 2.07, F121 2.11, F130 2.13", "Hf29": "F143 1.86, F129 2.03, F123 2.05, F128 2.06, F127 2.06, F137 2.08", "Hf22": "F52 2.02, F50 2.03, F112 2.04, F53 2.04, F45 2.08, F118 2.08, F111 2.09", "F126": "Hf21 1.88", "Hf25": "F139 1.88, F131 1.91, F122 2.13, F141 2.14, F117 2.15, F114 2.16, F108 2.20"}, "gap_eV": {"r²SCAN+rVV10": 5.8, "HSE06-D3(BJ)": 7.39}, "dipole_e_Å": -0.1, "positions_Å": "Hf21 -1.84 -3.47 17.81; Hf22 -2.16 -6.42 15.01; Hf24 2.93 2.53 17.92; Hf25 -0.41 0.39 17.89; Hf29 2.57 10.26 16.90; F115 2.97 4.06 19.01; F126 -1.27 -4.56 19.22; F136 2.88 6.15 16.21"}, {"state": "HfF(OH)₃", "formula": "HfH₃O₃F", "bonded_neighbours_Å": {"Hf1": "F2 1.91, O7 1.92, O3 1.92, O5 1.92"}, "bader_charges_e": {"Hf1": 2.71, "F2": -0.72, "O3": -1.27, "O5": -1.27, "O7": -1.27}, "homo_lumo_gap_eV": {"r²SCAN+rVV10": 7.18, "HSE06-D3(BJ)": 7.87}, "positions_Å": "Hf1 8.25 7.81 8.15; F2 9.44 6.56 7.33; O3 6.84 6.83 9.01; H4 6.38 6.57 9.80; O5 9.23 8.83 9.44; H6 9.57 9.67 9.74; O7 7.54 8.96 6.79; H8 6.79 9.27 6.29"}, {"state": "HfF₄", "formula": "HfF₄", "bonded_neighbours_Å": {"Hf1": "F5 1.89, F2 1.89, F4 1.89, F3 1.89"}, "bader_charges_e": {"Hf1": 2.78, "F5": -0.69}}]}, "run_times": ["r²SCAN+rVV10 relaxation in our DFT code, with the learned potential PET-MAD choosing the steps, 17 runs (155 to 163 atoms): 59 to 349 s each on 16 vCPUs (AMD EPYC, Intel Xeon).", "r²SCAN+rVV10 single point in our DFT code, with a search for lower electronic states, 17 runs (155 to 163 atoms): 144 to 554 s each on 16 vCPUs (AMD EPYC, Intel Xeon).", "search for low forms with the learned potential PET-MAD and D3(BJ), 7 runs (155 to 163 atoms): 2,295 to 5,680 s each on 16 vCPUs (AMD EPYC, Intel Xeon).", "search for low forms with the learned potential PET-MAD and D3(BJ), 3 runs (155 to 160 atoms): 2,916 to 3,122 s each on 32 vCPUs (AMD EPYC).", "rev-vdW-DF2 single point in our DFT code, with a search for lower electronic states, 5 runs (155 to 163 atoms): 68 to 182 s each on 16 vCPUs (AMD EPYC, AMD EPYC 9755).", "RPBE single point in our DFT code, with a search for lower electronic states, 5 runs (155 to 163 atoms): 55 to 187 s each on 16 vCPUs (AMD EPYC, AMD EPYC 9755, Intel Xeon).", "HSE06-D3(BJ) single point in our DFT code, with a search for lower electronic states, 2 runs (155 to 160 atoms): 26 to 29 s each on one H200.", "ωB97M-V single point in our DFT code, with a search for lower electronic states, 2 runs (155 to 160 atoms): 72 to 75 s each on one H200.", "HSE06-D3(BJ) single point in our DFT code, with a search for lower electronic states, 2 runs (155 to 162 atoms): 26 to 31 s each on one H100.", "ωB97M-V single point in our DFT code, with a search for lower electronic states, 3 runs (155 to 163 atoms): 77 to 91 s each on one H100.", "HSE06-D3(BJ) single point in our DFT code, with a search for lower electronic states (163 atoms): 1,560 s on 16 vCPUs (Intel Xeon).", "a run of our DFT code that needed more memory (163 atoms): 1,329 s on 16 vCPUs (AMD EPYC).", "search for a molecule's low forms with the learned potential OrbMol-v2, 4 runs (2 to 8 atoms): 8 to 29 s each on 8 vCPUs (AMD EPYC, Intel Xeon).", "r²SCAN+rVV10 relaxation of a molecule in our DFT code, with the learned potential OrbMol-v2 choosing the steps, 4 runs (2 to 8 atoms): 12 to 55 s each on 16 vCPUs (AMD EPYC, Intel Xeon).", "r²SCAN+rVV10 single point of a molecule in our DFT code, with a search for lower electronic states, 4 runs (2 to 8 atoms): 32 to 267 s each on 8 vCPUs (AMD EPYC, Intel Xeon).", "rev-vdW-DF2 single point of a molecule in our DFT code, with a search for lower electronic states, 4 runs (2 to 8 atoms): 18 to 45 s each on 8 vCPUs (AMD EPYC, AMD EPYC 9755).", "RPBE single point of a molecule in our DFT code, with a search for lower electronic states, 4 runs (2 to 8 atoms): 9 to 26 s each on 8 vCPUs (AMD EPYC, AMD EPYC 9755).", "HSE06-D3(BJ) single point of a molecule in our DFT code, with a search for lower electronic states, 2 runs (2 to 3 atoms): 19 to 20 s each on 8 vCPUs (AMD EPYC).", "ωB97M-V single point of a molecule in our DFT code, with a search for lower electronic states, 2 runs (2 to 3 atoms): 66 s each on 8 vCPUs (AMD EPYC).", "HSE06-D3(BJ) single point of a molecule in our DFT code, with a search for lower electronic states (8 atoms): 36 s on 16 vCPUs (AMD EPYC).", "ωB97M-V single point of a molecule in our DFT code, with a search for lower electronic states (8 atoms): 145 s on 16 vCPUs (AMD EPYC).", "HSE06-D3(BJ) single point of a molecule in our DFT code, with a search for lower electronic states (5 atoms): 11 s on one H200.", "ωB97M-V single point of a molecule in our DFT code, with a search for lower electronic states (5 atoms): 17 s on one H100.", "r²SCAN+rVV10 single point of the bulk crystal in our DFT code, with a search for lower electronic states (30 atoms): 32 s on 16 vCPUs (AMD EPYC).", "rev-vdW-DF2 single point of the bulk crystal in our DFT code, with a search for lower electronic states (30 atoms): 13 s on 16 vCPUs (AMD EPYC).", "RPBE single point of the bulk crystal in our DFT code, with a search for lower electronic states (30 atoms): 12 s on 16 vCPUs (AMD EPYC).", "HSE06-D3(BJ) single point of the bulk crystal in our DFT code, with a search for lower electronic states (30 atoms): 26 s on one H200.", "ωB97M-V single point of the bulk crystal in our DFT code, with a search for lower electronic states (30 atoms): 43 s on one H200."]}